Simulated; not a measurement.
{"formula": "LiAgTiF6", "space_group": "P-31c", "property": "electric field gradients and quadrupole couplings", "method": {"name": "r²SCAN", "program": "dft", "known_error": "In our tests on 74 crystals, 83 quadrupole couplings of various elements lay typically 10% from the measured ones, and within 25% four times in five, though small ones can be far off."}, "notes": ["The gradients are for atoms at rest. Vzz is the tensor's principal value of largest size. A coupling is the size of eQVzz/h, for the isotope's tabulated quadrupole moment Q (Stone, IAEA, INDC(NDS)-0833, 2021).", "The remaining notes are on the crystal's structure and ground state.", "r²SCAN puts Cu's and Ag's filled d levels too high, so such a compound's gap is typically 1 to 2 eV too narrow, and can close."], "structure": {"cell": {"a": 5.167, "c": 10.257}, "sites": [["Li", "2c", "1/3", "2/3", 0.25], ["Ag", "2b", 0, 0, 0], ["Ti", "2d", "2/3", "1/3", 0.25], ["F", "12i", 0.0197, 0.3825, 0.6469]], "relaxed_in": "r²SCAN", "starting_structure": "a calculated one from the Alexandria database"}, "values": {"sites": {"Li": {"Vzz_1e21_V_per_m2": -0.031, "asymmetry": 0.0, "isotope": "7Li", "quadrupole_coupling_size_MHz": 0.03, "highest_NQR_line_MHz": 0.015}, "Ag": {"Vzz_1e21_V_per_m2": -1.11, "asymmetry": 0.0}, "Ti": {"Vzz_1e21_V_per_m2": 0.8, "asymmetry": 0.0, "Vzz_axis": "along c", "isotope": "49Ti", "quadrupole_coupling_size_MHz": 4.81, "highest_NQR_line_MHz": 1.03}, "F": {"Vzz_1e21_V_per_m2": 4.91, "asymmetry": 0.38}}}, "ground_state": {"method": "r²SCAN", "program": "dft", "energy_above_hull_meV_per_atom": 9, "magnetic_order": "none"}, "run_times": {"this_property": ["r²SCAN single point with electric field gradients (18 atoms, 196 k-points): 17 s on 4 vCPUs (Intel Xeon)."]}}